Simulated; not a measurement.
{"formula": "Fe5Co4", "space_group": "I4/mmm", "property": "magnetic moments under pressure", "method": {"name": "r²SCAN, from cells of slightly less and more volume with the shape and atoms relaxed, at 0 K", "program": "dft", "known_error": "In our tests of r²SCAN on three strongly magnetic metals, the net moment's fall with pressure was within 12% of the measured one in two of them, but three times too small in YFe₂, and in 29 crystals whose d ln m/d ln V was 1 or more, another meta-GGA found no magnetic order in half, and typically differed by a factor of two in the rest."}, "notes": ["The remaining notes are on the crystal's structure and ground state.", "r²SCAN puts the magnetic metals Cr, Fe and Co too low in energy beside many of their compounds, so one that has been made can seem unstable, most of all where that element is among its competing phases.", "r²SCAN can give a metal moments that are too large, or that the real one lacks, and can choose the wrong order."], "structure": {"cell": {"a": 8.523, "c": 2.825}, "sites": [["Fe", "2a", 0, 0, 0], ["Fe", "8i", 0.3302, 0, 0], ["Co", "8h", 0.3333, 0.3333, 0]], "relaxed_in": "r²SCAN", "starting_structure": "a calculated one from the Alexandria database"}, "values": {"log_moment_slope_with_log_volume": 0.41, "hydrostatic_bulk_modulus_GPa": 199}, "ground_state": {"method": "r²SCAN", "program": "dft", "energy_above_hull_meV_per_atom": 53, "magnetic_order": "ferromagnetic"}, "notes_on_the_results": {"notes": ["With 2% less and more volume (steps of 0.02 in ln V), and the shape and atoms relaxed, in the same magnetic order, the pressure changes by +4.10 and −3.84 GPa, which is a bulk modulus of 199 GPa. Each 1% of volume changes a by 0.33% and c by 0.34%.", "The integral of the spin density's size, which is 2.67 μB per atom, changes by −0.88% when squeezed and by +0.75% when stretched, so d ln m/d ln V is 0.41. The net moment changes by −0.143 and +0.103 μB per formula unit."]}, "run_times": {"this_property": ["r²SCAN relaxation in a fixed cell, 5 runs (9 atoms, 768 k-points, spin-polarised): from 13 s (2 steps) to 21 s (3 steps) on 16 vCPUs (AMD EPYC), summing to 86 s."]}}